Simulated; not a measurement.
{"formula": "BaPd(IO3)4", "space_group": "P1", "property": "relaxed structure and ground state", "method": {"name": "r²SCAN", "program": "VASP 6.6.1", "in_general": "The crystal is relaxed with density functional theory in VASP, a plane-wave PAW code, using r²SCAN, a meta-GGA functional, with spin. DFT starts from a learned potential's guess (PET-MAD or PET-OMat) where that lies near the starting structure, and from the starting structure too where the guess goes far. A few collinear magnetic orders are tried wherever a moment survives, and the relaxation keeps the starting symmetry unless such an order lowers it. All this is at 0 K, for perfectly ordered crystals, without zero-point energy, spin–orbit coupling, a Hubbard U or long-range dispersion forces. VASP gives the energies, forces and stresses, and our own optimiser moves the atoms and the cell, with the stress corrected for the finite cutoff."}, "structure": {"cell": {"a": 5.844, "b": 7.376, "c": 8.102, "alpha": 105.35, "beta": 94.35, "gamma": 112.72}, "sites": [["Ba", "1a", 0.0006, 0.0002, 0.0001], ["Pd", "1a", 0.22, 0.9974, 0.4749], ["I", "1a", 0.3008, 0.6929, 0.6903], ["I", "1a", 0.3069, 0.6428, 0.1741], ["I", "1a", 0.6109, 0.3443, 0.8481], ["I", "1a", 0.6821, 0.3077, 0.3423], ["O", "1a", 0.0331, 0.3958, 0.0943], ["O", "1a", 0.0815, 0.7816, 0.5943], ["O", "1a", 0.1114, 0.7884, 0.2358], ["O", "1a", 0.1694, 0.6969, 0.8862], ["O", "1a", 0.2933, 0.2114, 0.7067], ["O", "1a", 0.3413, 0.2121, 0.352], ["O", "1a", 0.4218, 0.6427, 0.3863], ["O", "1a", 0.4832, 0.3113, 0.0414], ["O", "1a", 0.5754, 0.9389, 0.7745], ["O", "1a", 0.6305, 0.6013, 0.878], ["O", "1a", 0.6883, 0.0646, 0.2285], ["O", "1a", 0.8107, 0.3389, 0.5632]], "relaxed_in": "r²SCAN", "starting_structure": "a measured one from the Crystallography Open Database", "before_relaxation": {"space_group": "P1", "cell": {"a": 5.753, "b": 7.33, "c": 8.119, "alpha": 105.49, "beta": 94.39, "gamma": 112.42}, "sites": [["Ba", "1a", 0, 0, 0], ["Pd", "1a", 0.2128, 0.9973, 0.4757], ["I", "1a", 0.2985, 0.6913, 0.6889], ["I", "1a", 0.3077, 0.6441, 0.1756], ["I", "1a", 0.6072, 0.3428, 0.8489], ["I", "1a", 0.6821, 0.307, 0.3455], ["O", "1a", 0.0314, 0.3975, 0.0949], ["O", "1a", 0.0744, 0.7745, 0.5884], ["O", "1a", 0.1074, 0.7906, 0.2329], ["O", "1a", 0.1694, 0.6942, 0.8845], ["O", "1a", 0.2884, 0.212, 0.7066], ["O", "1a", 0.3424, 0.2166, 0.3568], ["O", "1a", 0.4244, 0.6466, 0.3865], ["O", "1a", 0.4844, 0.3097, 0.0453], ["O", "1a", 0.5784, 0.938, 0.7711], ["O", "1a", 0.6264, 0.6029, 0.8772], ["O", "1a", 0.6944, 0.0628, 0.227], ["O", "1a", 0.8134, 0.3406, 0.5641]]}}, "values": {"volume_Å3_per_atom": 16.91, "density_g_per_cm3": 5.15, "formation_energy_eV_per_atom": -0.763, "cohesive_energy_eV_per_atom": 3.25, "band_gap_eV": 2.34, "least_direct_gap_eV": 2.41, "magnetic_order": "none"}, "measured": ["Measured at an unlisted temperature: a = 5.753 Å, b = 7.330 Å, c = 8.119 Å, α = 105.49°, β = 94.39° and γ = 112.42° (Sun et al., Inorganic Chemistry, 2010; COD 4316840). The relaxed volume is 1.9% larger. In the measured cell, the relaxed fractional coordinates put every atom within 0.06 Å of its measured place."], "notes_on_the_results": {"notes": ["Relaxed BaPd(IO₃)₄: space group P1, 18 atoms in the primitive cell, 16.91 Å³ per atom, 5.15 g/cm³", "Neighbours: Ba has 10 O (8 at 2.74 to 2.99 and 2 at 3.39 to 3.41 Å) [2 more O at 4.06 to 4.09 Å]. Pd has 4 O (2 at 2.00 and 2 at 2.02 Å) [PdO₄ square, angles 86 to 94°]. I1, I2, I3 and I4 have 3 O at 1.80 to 1.86 Å [IO₃ trigonal pyramid]. O1, O4, O8, O9, O10 and O11 have 1 I at 1.80 to 1.82 Å and 1 Ba at 2.74 to 2.79 Å. O2 and O5 have 1 I at 1.84 to 1.85 Å, 1 Pd at 2.00 to 2.02 Å (I–O–Pd 119 to 122°) and 1 Ba at 3.39 to 3.41 Å. O3 and O6 have 1 I at 1.85 to 1.86 Å, 1 Pd at 2.00 to 2.02 Å (I–O–Pd 115 to 117°) and 1 Ba at 2.95 to 2.99 Å. O7 and O12 have 1 I at 1.80 to 1.81 Å. The shortest Ba–Pd distance is 3.97 Å.", "Formation energy: −0.763 eV per atom, from bcc Ba (space group Im-3m), fcc Pd (space group Fm-3m, ferromagnetic in r²SCAN, unlike the real metal; the moments lower it by about 10 meV per atom), solid I₂ (space group Cmce) and O₂ molecules.", "Magnetism: no moments survive from a start with parallel spins.", "Band gap (r²SCAN): 2.34 eV, indirect, from the zone-boundary point k = (0, 0, 0.5) to the zone-boundary point k = (0.5, 0, −0.5). The least direct gap is 2.41 eV, at a point near k = (−0.37, 0.05, 0.45). Here k is in the reciprocal axes of the conventional cell."]}, "run_times": {"this_calculation": ["VASP, r²SCAN single point (18 atoms, 24 k-points, spin-polarised, light settings): 6.4 min on 4 vCPUs (AMD EPYC).", "VASP, r²SCAN single point (18 atoms, 72 k-points): 3.7 min on 16 vCPUs (AMD EPYC).", "The learned potential PET-OMat, finite-difference Hessian to precondition DFT's relaxation (18 atoms): 15 s on 4 vCPUs (AMD EPYC).", "VASP, r²SCAN relaxation (18 atoms, 24 k-points, 5 steps): 6.7 min on 16 vCPUs (AMD EPYC).", "VASP, r²SCAN single point with band energies (18 atoms, 36 k-points, bands at 230 k-points): 17 min on 16 vCPUs (AMD EPYC).", "Together these used 7.7 vCPU-hours."]}}